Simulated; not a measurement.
{"formula": "NbNi15Al4", "space_group": "P4/mmm", "property": "electric field gradients and quadrupole couplings", "method": {"name": "r²SCAN", "program": "our DFT code", "known_error": "In our tests on 74 crystals, none a known magnet or with a U, 83 quadrupole couplings lay typically 10% from the measured ones, but small ones can be far off, and in four salts with nearly degenerate d orbitals Fe's Mössbauer splittings were mostly 1.6 to 3 times too large."}, "notes": ["The gradients are for atoms at rest. Vzz is the tensor's principal value of largest size. A coupling is the size of eQVzz/h, for the isotope's tabulated quadrupole moment Q (Stone, IAEA, INDC(NDS)-0833, 2021). A site's number counts its element's sites in the structure's order.", "The gradients are those of the magnetic state, whose order, uneven filling of the orbitals or slight distortion can give a site a gradient or an asymmetry that the structure's symmetry forbids. Where it makes a site's atoms differ, the largest is given. An NQR line leaves out the hyperfine field of that order, which would split it."], "caution": "Some of these results are doubtful; see the notes after them.", "values": {"sites": {"Nb": {"Vzz_1e21_V_per_m2": 1.35, "asymmetry": 0.0, "isotope": "93Nb", "quadrupole_coupling_size_MHz": 10.5, "highest_NQR_line_MHz": 1.74}, "Ni1": {"Vzz_1e21_V_per_m2": -4.24, "asymmetry": 0.0, "isotope": "61Ni", "quadrupole_coupling_size_MHz": 16.6, "highest_NQR_line_MHz": 8.31}, "Ni2": {"Vzz_1e21_V_per_m2": -1.28, "asymmetry": 0.83, "isotope": "61Ni", "quadrupole_coupling_size_MHz": 5.02, "highest_NQR_line_MHz": 2.78}, "Ni3": {"Vzz_1e21_V_per_m2": -2.59, "asymmetry": 0.0, "isotope": "61Ni", "quadrupole_coupling_size_MHz": 10.1, "highest_NQR_line_MHz": 5.07}, "Ni4": {"Vzz_1e21_V_per_m2": -1.03, "asymmetry": 0.0, "isotope": "61Ni", "quadrupole_coupling_size_MHz": 4.05, "highest_NQR_line_MHz": 2.03}, "Ni5": {"Vzz_1e21_V_per_m2": -2.95, "asymmetry": 0.12, "isotope": "61Ni", "quadrupole_coupling_size_MHz": 11.6, "highest_NQR_line_MHz": 5.79}, "Ni6": {"Vzz_1e21_V_per_m2": -1.92, "asymmetry": 0.2, "isotope": "61Ni", "quadrupole_coupling_size_MHz": 7.51, "highest_NQR_line_MHz": 3.78}, "Al1": {"Vzz_1e21_V_per_m2": 0.03}, "Al2": {"Vzz_1e21_V_per_m2": 0.03}}}, "structure": {"cell": {"a": 3.56, "c": 17.623}, "sites": [["Nb", "1a", 0, 0, 0], ["Ni", "1c", 0.5, 0.5, 0], ["Ni", "2e", 0, 0.5, 0.5], ["Ni", "2h", 0.5, 0.5, 0.2031], ["Ni", "2h", 0.5, 0.5, 0.4007], ["Ni", "4i", 0, 0.5, 0.1037], ["Ni", "4i", 0, 0.5, 0.3024], ["Al", "2g", 0, 0, 0.205], ["Al", "2g", 0, 0, 0.4011]], "relaxed_in": "r²SCAN", "starting_structure": "a calculated one from the Alexandria database"}, "ground_state": {"method": "r²SCAN", "program": "our DFT code", "energy_above_hull_meV_per_atom": 1, "magnetic_order": "ferromagnetic", "kind_of_order_is_decided_in_this_method": false}, "notes_on_the_results": {"notes": ["By Löwdin's projections, Al1's p orbital along the axis of Vzz holds 0.86 electrons, and the two across it 0.85 each on average; Al2's p orbital along the axis of Vzz holds 0.83 electrons, and the two across it 0.84 each on average. These counts move charge from anions to cations, so they compare only between sites with like neighbours, and to about 0.03 electron. In our tests an imbalance of under 0.2 electron followed the gradient poorly.", "The gradient at Ni1, Ni2, Ni3, Ni4, Ni5 and Ni6 is less sure than the known error says. In our repeats of gradients over 0.3 × 10²¹ V/m² that passed our other checks, our DFT code's and VASP's sizes differed by over a quarter at 17 of 48 sites of Ni and 12 of 44 of Ir, against 4% of all others.", "At Nb, Ni1, Ni2, Ni3, Ni4, Ni5 and Ni6, a coarser mesh of k-points may change the gradient by up to a quarter, or by 0.04 × 10²¹ V/m² where it is small.", "At Al1 the asymmetry comes out as 0.00, with Vzz along c, and 27Al's coupling and highest NQR line as 0.11 and 0.033 MHz. Only Vzz is given as a value, and it shows only that the gradient is near zero, since in a metal so small a one may be mostly the k-mesh's noise.", "At Al2 the asymmetry comes out as 0.00, with Vzz along c, and 27Al's coupling and highest NQR line as 0.089 and 0.027 MHz. Only Vzz is given as a value, and it shows only that the gradient is near zero, since in a metal so small a one may be mostly the k-mesh's noise.", "Where the asymmetry is near 1, Vzz's sign and axis say little.", "The remaining notes are on the crystal's structure and ground state.", "The magnetic order is undecided, since the lowest states are too close to rank with confidence. DFT often gives a metal weak moments that the real one lacks, so this one's may not be real."]}, "run_times": {"this_property": ["Our DFT code, r²SCAN single point with electric field gradients, 2 runs (20 atoms, spin-polarised): 51 s (900 k-points) and 51 s (392 k-points) on 16 vCPUs (AMD EPYC).", "Our DFT code, r²SCAN single point (20 atoms, 968 k-points, spin-polarised): 1.8 min on 16 vCPUs (AMD EPYC).", "Together these used 56 vCPU-minutes."]}}